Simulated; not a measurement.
{"material": "amorphous Hf₀.₆Y₀.₄O₁.₈ on Si", "family": "amorphous insulators on silicon, germanium and other cubic channels", "design": {"channel": "Si", "host": "Hf", "guest": "Y", "share": 0.4, "nitrogen": 0}, "what": "one cell of amorphous Hf₀.₆Y₀.₄O₁.₈", "formula": "Hf21Y14O63", "method": "Quenched from the melt with the learned potential PET-MAD, which also gave the vibrations, and relaxed with its cell in r²SCAN (our DFT code). The gap with vibrations is from one snapshot, so its difference from the gap at rest is noisy. A gap is at Γ. It passes over one filled level for every 20 anions, and up to as many empty ones that are spread over fewer than ten atoms. The optical permittivity is from r²SCAN in VASP.", "check_against_measurements": {"summary": "This method failed its check, against internal photoemission from one group on 12 channels and photoemission from seven groups on silicon. Between channels, a change in the insulator's conduction edge over the channel's valence edge was 0.68 eV off (root mean square), where 0.5 was allowed and predicting no change gives 0.70. A change of insulator was 0.69 eV off for electrons, against 0.64, and 0.87 for holes, against 0.92. Without silica, both were about twice as far off as predicting no change. Against internal photoemission, the conduction edges of insulators other than silica lay 0.5 eV too low on silicon, on average, and 0.5 eV too high on germanium. Barriers for holes were 0.7 eV too high on average, and Al₂O₃'s and HfO₂'s on silicon 0.9 to 2.3 eV too high. Nine of the alloy channels weren't compared, SiGe among them. The channel's gap, which the barrier for electrons subtracts, is unchecked, as are the density, the permittivity and the bonds.", "properties": {}}, "caveats": ["By our own rule, a cell is partly crystallised if its cations' strongest Bragg peak is over half a perfect crystal's. Glassy ones have 0.15 to 0.4 of it, and some lie between.", "The hybrid's gaps of these glasses can miss those of real films by about 2 eV either way. Silica's is 9.9 eV against a measured 8.9 (Afanas'ev and Stesmans, 2000)."], "quench_ps": 14.1, "partly_crystallised": false, "density_g_cm3": 7.711, "optical_permittivity_zz": 4.005, "gap_ev": {"r2scan": 4.627, "hse06": 5.702, "dielectric_dependent_pbe0": 6.454, "dielectric_dependent_pbe0_with_vibrations": 6.146}, "cations": {"Hf": {"anions_around": 6.381, "median_bond_angstrom": 2.107}, "Y": {"anions_around": 6.929, "median_bond_angstrom": 2.292}}, "largest_force_left_ev_angstrom": 0.037, "structure_from_learned_potential": {"lattice_angstrom": [[10.904, 0.0, 0.0], [0.0, 10.904, 0.0], [0.0, 0.0, 10.904]], "sites_fractional": [["Hf", 0.341, 0.1903, 0.7724], ["O", 0.739, 0.4042, 0.454], ["O", 0.4467, 0.3832, 0.2777], ["O", 0.5252, 0.657, 0.223], ["Hf", 0.8111, 0.3671, 0.0861], ["Y", 0.6676, 0.0726, 0.2507], ["Y", 0.1097, 0.5916, 0.7778], ["Hf", 0.4756, 0.8347, 0.1893], ["O", 0.823, 0.8795, 0.5841], ["O", 0.2175, 0.2833, 0.4868], ["O", 0.1383, 0.9809, 0.1574], ["Hf", 0.436, 0.9642, 0.4703], ["O", 0.4164, 0.5502, 0.4192], ["O", 0.9046, 0.5059, 0.196], ["O", 0.106, 0.5535, 0.9772], ["Y", 0.1633, 0.3756, 0.0356], ["Hf", 0.6803, 0.2112, 0.8476], ["O", 0.6908, 0.8635, 0.8482], ["Hf", 0.3387, 0.5541, 0.2462], ["Y", 0.6109, 0.5208, 0.3464], ["O", 0.2975, 0.7205, 0.1574], ["O", 0.3039, 0.5334, 0.8212], ["O", 0.3887, 0.4951, 0.0719], ["O", 0.037, 0.1628, 0.3167], ["Y", 0.138, 0.0898, 0.4769], ["Hf", 0.1007, 0.3579, 0.5961], ["O", 0.989, 0.4224, 0.4431], ["O", 0.6433, 0.4567, 0.1546], ["Y", 0.9428, 0.6596, 0.0391], ["Hf", 0.8013, 0.4905, 0.8025], ["Hf", 0.7777, 0.9176, 0.0077], ["O", 0.5245, 0.1167, 0.8057], ["O", 0.6429, 0.2717, 0.0206], ["O", 0.4129, 0.3163, 0.6536], ["Hf", 0.0388, 0.551, 0.3122], ["Hf", 0.6261, 0.6184, 0.0515], ["O", 0.5668, 0.9133, 0.3362], ["Hf", 0.4648, 0.4569, 0.7722], ["O", 0.5704, 0.5825, 0.8741], ["O", 0.3248, 0.1068, 0.3795], ["Hf", 0.1679, 0.8211, 0.2787], ["O", 0.5049, 0.7601, 0.0171], ["O", 0.9869, 0.3037, 0.0939], ["O", 0.0201, 0.7254, 0.2203], ["O", 0.1789, 0.4637, 0.2237], ["Y", 0.3339, 0.6714, 0.9579], ["Y", 0.4125, 0.2764, 0.4527], ["O", 0.8033, 0.0878, 0.9348], ["O", 0.5642, 0.9034, 0.5958], ["O", 0.8061, 0.2279, 0.2201], ["O", 0.7873, 0.5281, 0.9833], ["O", 0.2927, 0.2404, 0.1072], ["Y", 0.9698, 0.1654, 0.7985], ["O", 0.4918, 0.1575, 0.1948], ["Y", 0.4904, 0.9492, 0.9155], ["Hf", 0.3195, 0.0863, 0.1948], ["O", 0.3387, 0.8959, 0.3122], ["O", 0.7414, 0.6032, 0.6647], ["O", 0.2874, 0.0275, 0.863], ["O", 0.4638, 0.593, 0.6422], ["O", 0.969, 0.6603, 0.4543], ["O", 0.4087, 0.3124, 0.9007], ["O", 0.9586, 0.8676, 0.9645], ["O", 0.776, 0.1386, 0.698], ["O", 0.1899, 0.5189, 0.6018], ["Hf", 0.4769, 0.3239, 0.0977], ["O", 0.1873, 0.7927, 0.8913], ["Hf", 0.9724, 0.124, 0.1545], ["Hf", 0.252, 0.8862, 0.7182], ["O", 0.7565, 0.7416, 0.0868], ["Hf", 0.3118, 0.6375, 0.5387], ["O", 0.0699, 0.9072, 0.4058], ["Hf", 0.1344, 0.9552, 0.9645], ["O", 0.7384, 0.6592, 0.4126], ["O", 0.7893, 0.0614, 0.4209], ["O", 0.6484, 0.3778, 0.7661], ["Y", 0.8732, 0.8276, 0.3897], ["O", 0.0572, 0.1203, 0.9794], ["O", 0.8508, 0.3226, 0.8859], ["Y", 0.5921, 0.7385, 0.7121], ["O", 0.8498, 0.9825, 0.1801], ["O", 0.5509, 0.1199, 0.4858], ["O", 0.333, 0.821, 0.5522], ["O", 0.16, 0.2746, 0.7651], ["O", 0.1226, 0.7604, 0.6666], ["O", 0.3037, 0.0495, 0.6201], ["O", 0.6117, 0.9558, 0.0921], ["Hf", 0.7019, 0.0263, 0.5762], ["O", 0.4075, 0.8113, 0.7935], ["O", 0.0705, 0.984, 0.7671], ["Hf", 0.8405, 0.5458, 0.5204], ["O", 0.2101, 0.6554, 0.3703], ["O", 0.9208, 0.6523, 0.8291], ["Y", 0.8737, 0.2517, 0.415], ["O", 0.9974, 0.1981, 0.5804], ["O", 0.368, 0.954, 0.0784], ["Y", 0.9378, 0.8325, 0.7423], ["O", 0.9467, 0.4575, 0.6836]]}, "structure_after_r2scan": {"lattice_angstrom": [[10.588, -0.116, 0.001], [-0.116, 10.955, 0.13], [0.001, 0.13, 11.145]], "sites_fractional": [["Hf", 0.3408, 0.1887, 0.7706], ["O", 0.7371, 0.4021, 0.454], ["O", 0.4467, 0.3827, 0.2815], ["O", 0.5279, 0.6559, 0.2168], ["Hf", 0.8153, 0.3647, 0.0812], ["Y", 0.6745, 0.0676, 0.2483], ["Y", 0.1052, 0.5921, 0.7748], ["Hf", 0.4743, 0.8325, 0.1843], ["O", 0.8226, 0.8808, 0.5899], ["O", 0.2207, 0.2841, 0.4894], ["O", 0.1353, 0.9821, 0.1623], ["Hf", 0.4385, 0.9613, 0.4645], ["O", 0.4229, 0.5534, 0.4177], ["O", 0.8949, 0.4987, 0.1998], ["O", 0.1091, 0.5603, 0.9789], ["Y", 0.1863, 0.3826, 0.0148], ["Hf", 0.6816, 0.2131, 0.8485], ["O", 0.7009, 0.8623, 0.8475], ["Hf", 0.3375, 0.5527, 0.2479], ["Y", 0.6178, 0.5191, 0.3373], ["O", 0.2962, 0.7207, 0.1583], ["O", 0.2945, 0.5209, 0.8349], ["O", 0.3845, 0.492, 0.0744], ["O", 0.0447, 0.1661, 0.3146], ["Y", 0.1345, 0.0901, 0.4793], ["Hf", 0.1019, 0.3577, 0.5952], ["O", 0.9921, 0.4239, 0.4461], ["O", 0.6374, 0.4515, 0.1483], ["Y", 0.9448, 0.6605, 0.0392], ["Hf", 0.7999, 0.493, 0.8052], ["Hf", 0.7817, 0.9191, 0.0097], ["O", 0.5234, 0.1174, 0.8066], ["O", 0.643, 0.2686, 0.0191], ["O", 0.4161, 0.3176, 0.6551], ["Hf", 0.0346, 0.5493, 0.3089], ["Hf", 0.6216, 0.6162, 0.047], ["O", 0.5705, 0.9076, 0.334], ["Hf", 0.4593, 0.4575, 0.7727], ["O", 0.5658, 0.5835, 0.8731], ["O", 0.325, 0.1046, 0.3818], ["Hf", 0.1629, 0.821, 0.2815], ["O", 0.5005, 0.7601, 0.0145], ["O", 0.996, 0.3067, 0.0822], ["O", 0.0171, 0.7218, 0.2191], ["O", 0.1733, 0.467, 0.2202], ["Y", 0.3242, 0.6681, 0.9602], ["Y", 0.419, 0.2745, 0.4571], ["O", 0.8039, 0.0879, 0.9323], ["O", 0.5657, 0.9052, 0.5933], ["O", 0.8107, 0.2285, 0.217], ["O", 0.786, 0.5261, 0.9833], ["O", 0.2875, 0.2414, 0.119], ["Y", 0.9729, 0.1628, 0.8001], ["O", 0.4959, 0.1559, 0.1971], ["Y", 0.4881, 0.9471, 0.9146], ["Hf", 0.3179, 0.0855, 0.2004], ["O", 0.3396, 0.8985, 0.3057], ["O", 0.7409, 0.604, 0.6662], ["O", 0.2909, 0.0246, 0.8589], ["O", 0.4568, 0.596, 0.6476], ["O", 0.9684, 0.6575, 0.4529], ["O", 0.3955, 0.3085, 0.9034], ["O", 0.9626, 0.8659, 0.9707], ["O", 0.7746, 0.1409, 0.7008], ["O", 0.1945, 0.521, 0.6064], ["Hf", 0.48, 0.3228, 0.1052], ["O", 0.1864, 0.7963, 0.8909], ["Hf", 0.9838, 0.1303, 0.1524], ["Hf", 0.2483, 0.8883, 0.7175], ["O", 0.7545, 0.7398, 0.0826], ["Hf", 0.3143, 0.6388, 0.5318], ["O", 0.0684, 0.9059, 0.4054], ["Hf", 0.1461, 0.9551, 0.9724], ["O", 0.7327, 0.6585, 0.4212], ["O", 0.7954, 0.0602, 0.4209], ["O", 0.6432, 0.38, 0.772], ["Y", 0.866, 0.8252, 0.4042], ["O", 0.0657, 0.1165, 0.9782], ["O", 0.8539, 0.3255, 0.8822], ["Y", 0.5928, 0.7419, 0.712], ["O", 0.8538, 0.9895, 0.1727], ["O", 0.5552, 0.1184, 0.4836], ["O", 0.3294, 0.8223, 0.5481], ["O", 0.1579, 0.2737, 0.7612], ["O", 0.1137, 0.7635, 0.6714], ["O", 0.3011, 0.0512, 0.6205], ["O", 0.6097, 0.9535, 0.0917], ["Hf", 0.7064, 0.0312, 0.5768], ["O", 0.4082, 0.8127, 0.79], ["O", 0.0685, 0.9855, 0.767], ["Hf", 0.8393, 0.5427, 0.5257], ["O", 0.2101, 0.6533, 0.3683], ["O", 0.9185, 0.6521, 0.8336], ["Y", 0.877, 0.2549, 0.4068], ["O", 0.9933, 0.2002, 0.5763], ["O", 0.3582, 0.9578, 0.0743], ["Y", 0.9288, 0.836, 0.7539], ["O", 0.9471, 0.462, 0.6832]]}, "run_times": ["r²SCAN and HSE06 on the channel's crystal in our DFT code (8 atoms): 26 s on 16 vCPUs (Intel Xeon).", "melt, quench and vibrations of the glass with PET-MAD, 6 runs (98 atoms): 840 to 2,574 s each on 4 vCPUs (AMD EPYC, Intel Xeon).", "r²SCAN relaxation of the glass in our DFT code, 6 runs (98 atoms): 110 to 1,325 s each on 16 vCPUs (AMD EPYC, Intel Xeon).", "levels of the glass in our DFT code, once with HSE06 and twice with dielectric-dependent PBE0, 6 runs (98 atoms): 412 to 1,794 s each on 16 vCPUs (AMD EPYC, Intel Xeon).", "melt and quench of the insulator on the channel with PET-MAD, 10 runs (216 atoms): 438 to 1,717 s each on 16 vCPUs (AMD EPYC, Intel Xeon).", "r²SCAN relaxation of the stack in our DFT code, 10 runs (216 atoms): 121 to 607 s each on 16 vCPUs (AMD EPYC, Intel Xeon)."]}